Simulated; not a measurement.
{"formula": "MgCd7Te8", "space_group": "F-43m", "property": "band gap", "method": {"name": "HSE06, without phonons or spin–orbit coupling, but for the values that name the coupling", "program": "dft", "known_error": "In our tests on 150 semiconductors to which it gave 1 to 4 eV, HSE06 missed the measured gap by 0.3 eV on average, and was up to about 1 eV too narrow in ionic ones."}, "notes": ["Whether the gap is direct is left open, since the calculated cell is nearly 8 copies of a smaller one, whose bands it folds together.", "The change that spin–orbit coupling makes to the gap is from HSE06 made self-consistent with it.", "In our tests on 16 gaps under 4 eV, HSE06 with the coupling was 0.2 eV narrower than measured on average, and it can be 1 eV narrower in an ionic crystal."], "caution": "The crystal's structure or ground state is in some doubt; see the notes after the results.", "values": {"band_gap_eV": 1.76, "gap_type": null, "least_direct_gap_eV": null, "band_gap_with_spin_orbit_eV": 1.46}, "structure": {"cell": {"a": 13.013}, "sites": [["Mg", "4a", 0, 0, 0], ["Cd", "4b", 0.5, 0.5, 0.5], ["Cd", "24g", 0.0007, 0.25, 0.25], ["Te", "16e", 0.1236, 0.1236, 0.1236], ["Te", "16e", 0.625, 0.625, 0.625]], "relaxed_in": "r²SCAN+rVV10", "starting_structure": "an ordered model of a disordered alloy, made by putting other elements into a structure from the Materials Project or the Crystallography Open Database and relaxing it with the learned potential PET-OMat"}, "ground_state": {"method": "r²SCAN+rVV10", "program": "dft", "energy_above_hull_meV_per_atom": 1, "band_gap_eV": 1.37, "band_gap_with_spin_orbit_eV": 1.11, "magnetic_order": "none"}, "notes_on_the_results": {"notes": ["The remaining notes are on the crystal's structure and ground state.", "The ground state's band edges weren't searched for again with spin–orbit coupling, so its gap with that may be too wide."]}, "run_times": {"this_property": ["HSE06 single point with band energies (16 atoms, 3×3×3 k-mesh, bands at 1 k-point): 43 s on 16 vCPUs (AMD EPYC).", "HSE06 single point (16 atoms, 2×2×2 k-mesh): 21 s on 16 vCPUs (Intel Xeon).", "HSE06+SOC single point (16 atoms, 2×2×2 k-mesh): 45 s on 32 vCPUs (AMD EPYC).", "Together these used 41 vCPU-minutes."]}}